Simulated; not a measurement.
{"formula": "Ba4CaMn2O9", "space_group": "P321", "property": "band gap", "method": {"name": "HSE06, without phonons or spin–orbit coupling", "program": "dft", "known_error": "In our tests on 44 magnetic insulators of 3d metals, HSE06 missed the measured gap, mostly an edge of absorption, by 0.7 eV on average, and was usually too wide."}, "notes": ["Excitations within a partly filled d shell can absorb light far below this gap.", "The remaining notes are on the crystal's structure and ground state.", "r²SCAN+U can choose the wrong magnetic order, or give one to a crystal that really has none."], "values": {"band_gap_eV": 4.12, "gap_type": "direct", "valence_top_at": "Γ", "conduction_bottom_at": "Γ", "least_direct_gap_eV": 4.12, "sizes_of_the_largest_moments_within_atomic_spheres_μB": {"Mn": 2.63}}, "structure": {"cell": {"a": 10.131, "c": 8.201}, "sites": [["Ba", "3e", 0.3583, 0, 0], ["Ba", "3f", 0.3259, 0, 0.5], ["Ba", "6g", 0.0277, 0.6896, 0.7427], ["Ca", "1a", 0, 0, 0], ["Ca", "2d", "1/3", "2/3", 0.2468], ["Mn", "2c", 0, 0, 0.3427], ["Mn", "2d", "1/3", "2/3", 0.586], ["Mn", "2d", "1/3", "2/3", 0.9041], ["O", "3f", 0.8566, 0, 0.5], ["O", "6g", 0.0066, 0.1593, 0.2116], ["O", "6g", 0.181, 0.5261, 0.7457], ["O", "6g", 0.1855, 0.6793, 0.0355], ["O", "6g", 0.1851, 0.6761, 0.4568]], "relaxed_in": "r²SCAN+U (U = 1.7 eV on Mn)", "starting_structure": "a guess, made by putting other elements into another crystal's structure, and relaxing or resizing it with learned potentials"}, "ground_state": {"method": "r²SCAN+U", "program": "dft", "energy_above_hull_meV_per_atom": 0, "band_gap_eV": 2.99, "magnetic_order": "antiferromagnetic"}, "run_times": {"this_property": ["HSE06 single point with band energies (48 atoms, 12 k-points, bands at 3 k-points, spin-polarised): 2.8 min on 32 vCPUs (AMD EPYC)."]}}